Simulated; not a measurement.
{"formula": "Sr2CaScSe4", "space_group": "P2/m", "property": "plasma frequency and Fermi velocity", "method": {"name": "r²SCAN+rVV10", "program": "The DFT code and BoltzTraP2 26.3.1", "known_error": "In our tests on 28 metals, its plasma frequencies missed the measured ones by 13% in the median and were mostly too high, most of all in the magnets Fe and FeSn, at 1.7 and 2.6 times the measured."}, "notes": ["BoltzTraP2 interpolated the bands from 732 irreducible k-points. The sums over the Fermi surface are at 300 K, without spin–orbit coupling. The plasma frequency is Drude's, unscreened. All electrons are taken to have one mean free path λ, which isn't calculated. Correlations that make electrons heavier are left out.", "These are the figures of the magnetic order that is given, and can change much with that order."], "caution": "The crystal's structure or ground state is in some doubt; see the notes after the results.", "structure": {"cell": {"a": 7.253, "b": 4.17, "c": 7.306, "beta": 109.18}, "sites": [["Sr", "1a", 0, 0, 0], ["Sr", "1e", 0.5, 0.5, 0], ["Ca", "1f", 0, 0.5, 0.5], ["Sc", "1g", 0.5, 0, 0.5], ["Se", "2m", 0.2534, 0, 0.7281], ["Se", "2n", 0.268, 0.5, 0.2768]], "relaxed_in": "r²SCAN+rVV10", "starting_structure": "a calculated one from the Alexandria database"}, "values": {"plasma_frequency_eV": 2.86, "rms_fermi_velocity_1e5_m_per_s": 5.16, "resistivity_times_mean_free_path_1e-16_ohm_m2": 31.3, "lowest_plasma_frequency_eV": 2.66, "highest_plasma_frequency_eV": 3.15, "resistivity_times_mean_free_path_along_best_axis_1e-16_ohm_m2": 25.8, "resistivity_times_mean_free_path_along_worst_axis_1e-16_ohm_m2": 35.6, "spin_polarisation_of_current_percent": 3}, "ground_state": {"method": "r²SCAN+rVV10", "program": "dft", "energy_above_hull_meV_per_atom": 68, "magnetic_order": "ferromagnetic", "kind_of_order_is_decided_in_this_method": false}, "notes_on_the_results": {"notes": ["The plasma frequency is 3.15 eV along b, 2.75 at 14° from c and 2.66 at 14° from the normal to the bc plane, with a root mean square of 2.86.", "The resistivity times λ is 25.8 × 10⁻¹⁶ Ω m² along b, 34.5 at 4° from the normal to the ab plane and 35.6 at 4° from a, with a harmonic mean of 31.3.", "The mean plasma frequency is 2.06 eV for the majority spin and 1.99 eV for the minority spin, which add in squares. In these sums the two spins have 0.17 and 0.14 states per eV and atom, with root-mean-square velocities of 5.04 and 5.29 × 10⁵ m/s. With one relaxation time, the current's spin polarisation is 3%, in favour of the majority spin.", "The remaining notes are on the crystal's structure and ground state.", "DFT often gives a metal weak moments that the real one lacks, so this one's may not be real."]}, "run_times": {"this_property": ["r²SCAN+rVV10 single point with band energies, 5 runs (8 atoms, 420 k-points, spin-polarised): from 22 s (bands at 275 k-points) to 41 s (bands at 732 k-points) on 16 vCPUs, summing to 2.5 min.", "BoltzTraP2, band interpolation and Boltzmann transport, 3 runs (8 atoms): from 2 s (5 bands, 275 irreducible k-points) to 4 s (6 bands, 732 irreducible k-points) on 4 vCPUs, summing to 9 s.", "Together these used 40 vCPU-minutes."]}}